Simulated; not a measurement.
{"formula": "Ag2W2O7", "space_group": "P-1", "property": "point defect", "of": {"defect": "Tb on Ag's site", "site": ["Ag", "2i", 0.2237, 0.835, 0.539]}, "method": {"name": "DD-RSH-CAM supercell at one k-point, with the atoms held where r²SCAN left them after a search in PBEsol, and corrected for its size, with the 4f electrons of Tb held in the core, as many as Tb³⁺ has", "program": "VASP 6.6.1, with our DFT code for the band gap and the permittivities, and pydefect 0.10.1 for the correction", "known_error": "This sort of defect wasn't checked systematically, but donors' levels deeper than 0.1 eV were 0.4 eV from measured ones on average, and anion vacancies' 0.2 eV; any level at which the 4f shell of Tb gains or loses an electron is missing, and so is any charge that needs one."}, "notes": ["Charges from +2 to 0 were calculated, in a supercell of 88 atoms whose images lie 10.1 Å apart. There, at one mean-value k-point, away from Γ, VASP relaxed twelve defect structures with PBEsol, and then, with r²SCAN, the best at each charge that the defect held. A relaxation stops, often at its first step in the second functional, once it is predicted to gain under 4 meV more in the first or 8 meV in the second, and that gain is counted. One that runs out of steps may have up to 50 meV left. The size correction (after Kumagai and Oba) uses a static permittivity of 10 to 21 by axis. Of two sites it is on the one that is lowest at a charge of +2, by 0.12 eV in PBEsol. Its other charges were started only there, and on another site its levels may differ.", "Only the nearest neighbours are listed, so longer bonds may be left out.", "The remaining notes are on the crystal's structure and ground state.", "r²SCAN puts Cu's and Ag's filled d levels too high, so such a compound's gap is typically 0.8 to 1.5 eV too narrow, and can close."], "caution": "Some of these results are doubtful; see the notes after them.", "structure": {"cell": {"a": 6.014, "b": 7.084, "c": 7.605, "alpha": 72.55, "beta": 85.53, "gamma": 76.52}, "sites": [["Ag", "2i", 0.2212, 0.2132, 0.2452], ["Ag", "2i", 0.2237, 0.835, 0.539], ["W", "2i", 0.2321, 0.2465, 0.7239], ["W", "2i", 0.2254, 0.7906, 0.046], ["O", "2i", 0.0733, 0.7865, 0.2954], ["O", "2i", 0.1075, 0.1426, 1.0018], ["O", "2i", 0.1654, 0.5052, 0.6983], ["O", "2i", 0.2771, 0.5361, 0.0686], ["O", "2i", 0.2987, 0.9016, 0.8046], ["O", "2i", 0.3424, 0.2271, 0.5051], ["O", "2i", 0.482, 0.816, 0.1536]], "relaxed_in": "r²SCAN", "starting_structure": "a measured one from the Crystallography Open Database"}, "values": {"host_band_gap_eV": 3.98, "stable_charges": [2, 1, 0], "further_charges_may_be_stable": true, "transition_levels": [{"charges": "+2/+1", "above_valence_band_eV": 3.0, "below_conduction_band_eV": 0.99}, {"charges": "+1/0", "above_valence_band_eV": 3.14, "below_conduction_band_eV": 0.84}]}, "ground_state": {"method": "r²SCAN", "program": "our DFT code", "energy_above_hull_meV_per_atom": 0, "magnetic_order": "none"}, "notes_on_the_results": {"notes": ["VASP then ran DD-RSH-CAM on three of the defect's structures and on the perfect cell, with the atoms held. Those are the states that were stable in r²SCAN or might become so, and the hybrid hasn't tested any other charge. The valence-band top is the perfect cell's highest level, moved by r²SCAN's step from its k-point to the true top, and the gap of 4.0 eV is DD-RSH-CAM's by our DFT code. These values leave out spin–orbit coupling, which narrows the ground state's gap by 0.03 eV. DD-RSH-CAM's share of exact exchange falls from 100% at short range to 20% at long range, which is the inverse of the crystal's electronic permittivity, and is half way between at 0.3 Å. Where a band edge is made of d levels whose shell isn't full, DD-RSH-CAM's gap can be far too wide: by 1 to 3 eV in the monoxides from MnO to NiO (Liu et al., 2020, J. Phys.: Condens. Matter 32, 015502). In our tests it is 0.7 eV too wide in TiO₂, whose shell is empty, and in LiCoO₂, whose cobalt has no moment, it is 6.5 eV where HSE06 gives 4.2.", "As the Fermi level rises through the gap, the defect's charge goes from +2 to +1, then 0. (+2/+1) lies 3.00 eV above the valence-band top and 0.99 eV below the conduction-band bottom. (+1/0) lies 3.14 eV above the valence-band top and 0.84 eV below the conduction-band bottom. No negative state was found to be stable in the gap.", "Counting from the valence-band top, the study from r²SCAN's energies, in HSE06's gap of 2.9 eV, has (+2/+1) at 2.16 eV; (+1/0) at 2.26 eV. That puts (+2/+1) 0.70 eV and (+1/0) 0.60 eV below HSE06's conduction-band bottom. That study's energy at a charge of +1 isn't plain r²SCAN's, whose self-interaction tends to spread a carrier. The trapped electron's energy is taken from its orbital, as calculated in the same structure without that carrier. Not all of that study's levels are settled.", "At a charge of +2, it has 6 O at 2.22 to 2.52 Å, where Ag had 4 O at 2.27 to 2.56 Å, and lies 0.5 Å off the site, and one O atom has moved 0.7 Å towards the defect's site. At a charge of +1, with one unpaired electron and 68% of the atoms' spin on one W, it has 6 O at 2.17 to 2.48 Å, where Ag had 4 O at 2.27 to 2.56 Å, and lies 0.6 Å off the site, and one O atom has moved 0.7 Å towards the defect's site. At a charge of 0, it has 6 O at 2.16 to 2.47 Å, where Ag had 4 O at 2.27 to 2.56 Å, and lies 0.7 Å off the site, and one O atom has moved 0.8 Å towards the defect's site.", "At a charge of +1, DD-RSH-CAM leaves a force of 1.6 eV/Å, net of any in the perfect cell, on an atom, so that state might gain up to some tenths of an eV by relaxing. With self-interaction taken out, the study in r²SCAN traps an electron 0.70 eV from the conduction-band bottom, at a charge of +1. Methods can differ by half an eV or more on such a carrier, even on one structure.", "The 4f electrons of Tb are held in the core, so any band edge, level or trapping that they would bring is left out. No run was made at a negative charge, since the search stops where PBEsol shows no level of the defect's own for more electrons, so such a state isn't ruled out.", "The charge +1 is stable by only 0.07 eV, which is within this method's error, so it may not be stable at all.", "The remaining notes are on the crystal's structure and ground state.", "The crystal's relaxation moved far from the starting structure."]}, "run_times": {"this_property": ["Our DFT code, r²SCAN DFPT permittivity and Born charges with their ground state (22 atoms, 60 k-points, further k-points of its own for the field's response): 8 s on one H100 GPU.", "Our DFT code, RPA@r²SCAN dielectric matrix at one q-point with its ground state (22 atoms, 2 k-points, 1,254 empty bands, 150 eV screening cutoff): 21 s on 16 vCPUs (AMD EPYC).", "Our DFT code, DD-RSH-CAM single point (22 atoms, 36 k-points): 2.2 min on 16 vCPUs (AMD EPYC).", "Our DFT code, DD-RSH-CAM's screened stand-in single point with band energies (22 atoms, 36 k-points, bands at 1 k-point): 5.0 min on 16 vCPUs (AMD EPYC).", "Our DFT code, r²SCAN single point (22 atoms, 36 k-points): 13 s on 4 vCPUs (Intel Xeon 6975P-C).", "Our DFT code, HSE06 single point with band energies (22 atoms, 36 k-points, bands at 1 k-point): 2.8 min on 16 vCPUs (AMD EPYC).", "Our DFT code, r²SCAN single point with band energies (22 atoms, 72 k-points, bands at 4 k-points): 19 s on 4 vCPUs (AMD EPYC 9R45).", "Our DFT code, r²SCAN DFPT Γ-point phonons, permittivity and Born charges with their ground state (22 atoms, 60 k-points, further k-points of its own for the field's response): 10 s on one H100 GPU.", "pydefect, finite-size charge corrections, 18 runs: 2 to 9 s each on 4 vCPUs (AMD EPYC), summing to 80 s.", "Its runs, timed or not, include those on the perfect crystal, and the semilocal search for the defect's structures."]}}